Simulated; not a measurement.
{"formula": "CaFe2Al9", "space_group": "P6/mmm", "property": "magnetic ordering temperature, exchange couplings and magnons", "method": {"name": "r²SCAN linear response, with a classical Monte Carlo", "program": "The DFT code and UppASD 6.0.2"}, "notes": ["The spins are turned slightly, with all the electrons free to relax, and the energy is mapped on E = −Σ J e·e over pairs of unit vectors, so a positive J favours parallel spins.", "The Curie–Weiss temperature is much rougher than an ordering temperature, and can have the wrong sign where couplings compete.", "A coupling's neighbours are the number of such pairs that an atom of its first site has, on average.", "The remaining notes are on the crystal's structure and ground state.", "r²SCAN puts the magnetic metals Cr, Fe and Co too low in energy beside many of their compounds, so one that has been made can seem unstable, most of all where that element is among its competing phases.", "r²SCAN can give a metal moments that are too large, or that the real one lacks, and can choose the wrong order."], "caution": "Some of these results are doubtful; see the notes after them.", "values": {"neel_temperature_K": 198, "mean_field_temperature_K": 289, "curie_weiss_temperature_K": 96, "model_keeps_the_order": true, "magnon_bandwidth_meV": 299, "fastest_magnon_speed_km_per_s": 87, "mean_spins_with_what_they_induce_μB": {"Fe": 0.78}, "chief_couplings": [{"pair": "Fe–Fe", "distance_Å": 3.7, "neighbours": 2, "spins": "parallel", "J_meV": 22.3}, {"pair": "Fe–Fe", "distance_Å": 4.62, "neighbours": 3, "spins": "opposed", "J_meV": 0.31}, {"pair": "Fe–Fe", "distance_Å": 5.92, "neighbours": 6, "spins": "opposed", "J_meV": -3.4}, {"pair": "Fe–Fe", "distance_Å": 7.4, "neighbours": 2, "spins": "parallel", "J_meV": 3.2}, {"pair": "Fe–Fe", "distance_Å": 8.82, "neighbours": 12, "spins": "parallel", "J_meV": -0.49}, {"pair": "Fe–Fe", "distance_Å": 10.91, "neighbours": 12, "spins": "parallel", "J_meV": 0.34}]}, "structure": {"cell": {"a": 8.009, "c": 3.702}, "sites": [["Ca", "1a", 0, 0, 0], ["Fe", "2c", "1/3", "2/3", 0], ["Al", "3f", 0.5, 0, 0], ["Al", "6m", 0.2093, 0.4186, 0.5]], "relaxed_in": "r²SCAN", "starting_structure": "a calculated one from the Alexandria database"}, "ground_state": {"method": "r²SCAN", "program": "dft", "energy_above_hull_meV_per_atom": 19, "magnetic_order": "antiferromagnetic"}, "notes_on_the_results": {"notes": ["In this calculation it is a metal.", "All of one atom's couplings add up to: Fe +74.7 meV. In such a sum each counts as positive where it favours this order. The model fades them out between 12 and 24 Å, and each sum is of the faded ones, though the chief couplings are given whole. In the model, parallel spins lie 25 meV per spin above this order, with the structure held.", "In the model this order is stable against every small turn, so no spiral, canting or other order lies lower.", "Moments this small change their size as they turn, which the model leaves out, so the temperatures may be wrong by a factor of two or more.", "The magnons are from linear spin-wave theory without anisotropy. The long waves' speed in the slowest direction couldn't be settled. The higher magnons would be broadened by the electrons' spin flips. The model holds these small moments at a fixed size, so its magnons may be far off.", "The response is on a k-mesh of 468 points, with a smearing of 0.1 eV.", "A metal's distant couplings converge slowly. In our test on 142 metals of up to 16 atoms, by the force theorem, a k-mesh 1.5 times as fine, with the couplings faded out by 36 Å, changed the mean-field temperature by a median 1%. It changed those stiffnesses and magnon speeds that we would give as values by a median 3%, and one in ten by over 14%, and it reversed the order's stability against small turns in 9 of the metals."]}, "run_times": {"this_property": ["r²SCAN single point (12 atoms, 128 k-points, spin-polarised, light settings): 13 s on 4 vCPUs (AMD EPYC).", "r²SCAN single point with exchange couplings (12 atoms, 468 k-points, spin-polarised): 8.8 min on 8 vCPUs (Intel Xeon).", "UppASD, classical Heisenberg Monte Carlo temperature scan with the model's ground state and spin waves (2 spins and 564 couplings per cell, supercells of some thousands of spins): 4.1 min on 2 vCPUs (Intel Xeon).", "Together these used 80 vCPU-minutes."]}}